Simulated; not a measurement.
{"formula": "Cs2WBr6", "space_group": "Fm-3m", "property": "electric field gradients and quadrupole couplings", "method": {"name": "r²SCAN+U+rVV10 (U = 3 eV on W)", "program": "dft", "known_error": "In our tests on 74 crystals, none a known magnet or with a U, 83 quadrupole couplings lay typically 10% from the measured ones, but small ones can be far off, and in four salts with nearly degenerate d orbitals Fe's Mössbauer splittings were mostly 1.6 to 3 times too large."}, "notes": ["The gradients are for atoms at rest. Vzz is the tensor's principal value of largest size. A coupling is the size of eQVzz/h, for the isotope's tabulated quadrupole moment Q (Stone, IAEA, INDC(NDS)-0833, 2021).", "Spin–orbit coupling is left out, which can move the gradients at and beside W. In our tests it moved some heavy elements' by next to nothing, and Bi's in Bi₂Se₃ by over half.", "We haven't compared a gradient at W with measurement, so the known error doesn't cover it.", "The gradients are those of the magnetic state, whose order, uneven filling of the orbitals or slight distortion can give a site a gradient or an asymmetry that the structure's symmetry forbids. Where it makes a site's atoms differ, the largest is given. An NQR line leaves out the hyperfine field of that order, which would split it.", "The remaining notes are on the crystal's structure and ground state.", "The magnetic orders were compared without spin–orbit coupling, which is strong on W, and can change which is lowest.", "r²SCAN+U+rVV10 can choose the wrong magnetic order, or give one to a crystal that really has none."], "caution": "The crystal's structure or ground state is in some doubt; see the notes after the results.", "structure": {"cell": {"a": 10.678}, "sites": [["Cs", "8c", 0.25, 0.25, 0.25], ["W", "4a", 0, 0, 0], ["Br", "24e", 0.2397, 0, 0]], "relaxed_in": "r²SCAN+U+rVV10 (U = 3 eV on W)", "starting_structure": "a measured one from the Crystallography Open Database"}, "values": {"sites": {"Cs": {"Vzz_1e21_V_per_m2": 1.02, "asymmetry": 0.0, "isotope": "133Cs", "quadrupole_coupling_size_MHz": 0.085, "highest_NQR_line_MHz": 0.018}, "W": {"Vzz_1e21_V_per_m2": 29.8, "asymmetry": 0.0}, "Br": {"Vzz_1e21_V_per_m2": 26.8, "asymmetry": 0.26, "Vzz_axis": "along ⟨100⟩ (towards a neighbouring W)", "isotope": "79Br", "quadrupole_coupling_size_MHz": 200, "highest_NQR_line_MHz": 101}}}, "ground_state": {"method": "r²SCAN+U+rVV10", "program": "dft", "energy_above_hull_meV_per_atom": 0, "magnetic_order": "antiferromagnetic"}, "notes_on_the_results": {"notes": ["By Löwdin's projections, Br's p orbital along the axis of Vzz holds 1.64 electrons, and the two across it 1.84 each on average. These counts move charge from anions to cations, so they compare only between sites with like neighbours, and to about 0.03 electron. In our tests such counts followed large changes of a gradient, but not always those of about 10%.", "The remaining notes are on the crystal's structure and ground state.", "The spins lie 7.6 Å or more apart and hardly couple, so they would be paramagnetic at all but the lowest temperatures.", "The electrons with a U may settle in several states, and this is the lowest that a search found in this cell.", "The gap in r²SCAN+U+rVV10 may be too narrow, but a U on Mo or W can also open a gap in a crystal that is really a metal."]}, "run_times": {"this_property": ["r²SCAN+U+rVV10 single point with electric field gradients (18 atoms, 64 k-points, spin-polarised): 24 s on 16 vCPUs (AMD EPYC).", "r²SCAN+U+rVV10 single point (18 atoms, 64 k-points, spin-polarised): 29 s on 16 vCPUs (AMD EPYC).", "Together these used 14 vCPU-minutes."]}}